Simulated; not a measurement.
{"title": "On GaF₃(01-12) at its fivefold site, HCOOH hands one HCOO to one Ga atom, and leaves with one of the surface's halogen atoms", "sort": "barrier of a ligand exchange", "process": "A model of a step in thermal atomic layer etching. Materials and reagents are varied systematically, so this pair needn't be a known or workable etch.", "equation": "F* + HCOOH → HCOO* + HF", "notation": "A star marks what is bound to the surface. Each gas is the one written molecule, though some would condense or form dimers, as those of Al and Ga do strongly.", "surface": "GaF₃(01-12) at its fivefold site. The reacting atom is one of the top Ga atoms, chosen for its low coordination. It starts with 5 F as neighbours, of which no F is terminal. Only paths that hand the ligand to that atom were searched.", "series": [{"series": "On fluorides and fluorinated surfaces, HCOOH hands one HCOO to a metal atom, and leaves with one of the surface's halogen atoms", "what_changes": "the surface", "here": "GaF₃(01-12) at its fivefold site"}, {"series": "On surfaces of GaF₃, HCOOH hands one HCOO to a metal atom, and leaves with one of the surface's halogen atoms", "what_changes": "the face or the site", "here": "GaF₃(01-12) at its fivefold site"}, {"series": "On the fivefold site of the (01-12) face of a trifluoride of corner-sharing octahedra, HCOOH hands one HCOO to a metal atom, and leaves with one of the surface's halogen atoms", "what_changes": "the compound", "here": "GaF₃"}, {"series": "On GaF₃(01-12) at its fivefold site, HL hands one L to one Ga atom, and leaves with one of the surface's halogen atoms", "what_changes": "the ligand L", "here": "HCOO"}], "method": {"slab": "The slab was cut from the crystal, at r²SCAN+rVV10's lattice, as a stoichiometric and nonpolar one whose ending the learned potential PET-MAD chose. Both its sides were relaxed in r²SCAN+rVV10 before its lowest atoms were held. For this record DFT relaxed all but the 56 held atoms of the slab's 192 (Ga₄₈F₁₄₄), in a periodic cell of 14.21 by 14.21 Å at 86° (2.01 nm²) that is 25 Å high.", "dft": "Plane-wave PAW DFT, with a cutoff of 570 eV (around which the plane waves fade out), the Γ point alone, Gaussian smearing of 0.02 eV and a dipole correction. Each gas is one molecule in a box, at the same cutoff. Structures were converged on r²SCAN+rVV10's own forces, to 0.03 eV/Å unless a doubt says otherwise, by our optimiser, in which a learned potential only chooses the next point. Each energy is then a single point with a search for lower electronic states, magnetic ones included. The values in HSE06-D3(BJ), rev-vdW-DF2, RPBE and ωB97M-V are such single points on r²SCAN+rVV10's structures, and not those methods' own minima or saddles. RPBE has no dispersion term, so can put a state that dispersion binds, as it does a large adsorbed molecule, far too high.", "search": "Paths were searched with the potential PET-MAD (PET-MAD-S 1.6, learned from r²SCAN without spin), with D3(BJ) added. From 32 choices of reacting atoms it relaxed 160 poses with the bonds half made, tried to climb from 32 of them to saddles, and drove the bonds from 20 other starts, and found 7 paths, repeats included. The choices were of these sorts: H goes to a terminal F that isn't bonded to that Ga atom; H goes to a bridging F of the same Ga atom; H goes to a bridging F that isn't bonded to that Ga atom. 2 of the lowest paths were then tried in DFT. The record gives one that runs downhill from the gas if there is one, and otherwise the lowest, preferring those without side reactions. Each saddle has a negative curvature in DFT, and was followed down on both sides. A lower path, or another reaction altogether, may exist. Any barrier between the gas and the path's start wasn't searched for in DFT. Where a path's products lie above its saddle, it was ranked mostly by their energy in the potential. The potential also searched for deeper bound states, from about 30 starts in which the ligand had already passed. In r²SCAN+rVV10, none had a rise to the products over 0.1 eV above the path's largest.", "zero_point_terms": "They are harmonic, from the vibrations of 17 atoms at and around the reacting bonds, with all the others held.", "warnings": "The optimiser's points go through the program's interface for dynamics, which can warn of a trajectory's energy whenever the search jumps to an unrelated structure. A real change of electronic state at a given structure shows against its single point, and is then listed as a doubt."}, "known_errors": ["This sort missed our check against the temperatures at which chlorosilanes begin to exchange Cl for F on fluoride powders, which tests only an order. Over 14 cases, the path's highest point over the free reagent in r²SCAN+rVV10 put 16 of 22 like pairs (73%) in the measured order, where the mark was 75% and chance gives 50%. No other reagent or sort of surface was tested. Si(CH₃)₄, which doesn't react, lay above SiCl₄ on 5 of the 5 fluorides that have both values, where the mark was 5 of 6. No single step's measured barrier was found.", "A search with twice the effort and another seed led DFT to a highest saddle or a product over 0.1 eV lower in 8 of 28 repeated cases (by up to 1.19 eV), and to another sort of outcome in 3. On bare oxides alone, it found a lower one in 4 of 7. A finer k-mesh changed 14 cases' energies by 0.003 eV on average (0.4% of their mean size), and by at most 0.01.", "Molecules and crystals passed our check of the changes between like cases, against measured or tabulated enthalpies, which include the vibrations that these energies lack. r²SCAN+rVV10's mean errors, with their shares of the enthalpies' mean size, were 0.17 eV (5%) for 19 sublimations of halides, 0.10 eV (9%) for 13 gaseous dimers and adducts, 0.31 eV (33%) for 9 gas reactions that each exchange two to four F for Cl (half of it from InF₃ alone) and 0.33 eV (35%) for 4 reactions that form gaseous acetylacetonates. In the first two groups its values mostly lie above the enthalpies. On r²SCAN+rVV10's structures the four shares were 4, 8, 50 and 52% in HSE06-D3(BJ); 11, 10, 39 and 46% in rev-vdW-DF2; 43, 42, 41 and 53% in RPBE; 4, 5, 35 and 24% in ωB97M-V.", "Energies are electronic ones, extrapolated to no smearing, with no zero-point, thermal or entropy terms and no spin–orbit coupling. They hold for this slab and coverage, and the slab's size wasn't varied for this case."], "doubts": ["Some of these results are doubtful; see the notes after them."], "reacting_bonds": {"site_and_mechanism": "H goes to a terminal F that isn't bonded to that Ga atom", "bonds_to_form": ["O196–Ga44", "H193–F183"], "bonds_to_break": ["H193–O194"], "bonds_free_to_break_or_stay": ["F183–Ga45"]}, "outcome": "One saddle was found on the path. The step's largest rise is from the path's end to the products apart.", "values": [{"quantity": "barrier", "definition": "The energy of the saddle less that of the adsorbed complex. The path itself starts 0.04 eV above the latter, and no barrier between those two was calculated.", "eV": {"r²SCAN+rVV10": 1.28, "HSE06-D3(BJ)": 1.36, "rev-vdW-DF2": 1.22, "RPBE": 1.34, "ωB97M-V": 1.33}, "agreement": "The slab's 4 methods with dispersion span 0.14 eV, or 11% of r²SCAN+rVV10's value.", "zero_point_term_to_add_eV": {"r²SCAN+rVV10": -0.08}}, {"quantity": "saddle's energy from the gas", "definition": "The energy of the saddle less that of the reactants apart. It's negative where the saddle lies below the gas's level.", "eV": {"r²SCAN+rVV10": -0.68, "HSE06-D3(BJ)": -0.42, "rev-vdW-DF2": -0.42, "RPBE": 0.44, "ωB97M-V": -0.57}, "agreement": "The slab's 4 methods with dispersion agree on the sign, and span 0.26 eV, or 38% of r²SCAN+rVV10's value. RPBE, without dispersion, has the opposite sign to r²SCAN+rVV10.", "zero_point_term_to_add_eV": {"r²SCAN+rVV10": 0.0}}, {"quantity": "reverse barrier", "definition": "The energy of the saddle less that of the path's end.", "eV": {"r²SCAN+rVV10": 1.95, "HSE06-D3(BJ)": 1.88, "rev-vdW-DF2": 1.76, "RPBE": 1.6, "ωB97M-V": 1.9}, "agreement": "The slab's 4 methods with dispersion span 0.19 eV, or 10% of r²SCAN+rVV10's value.", "zero_point_term_to_add_eV": {"r²SCAN+rVV10": -0.03}}, {"quantity": "largest rise", "definition": "Each method's own largest rise from one state to a later one, between the reactants and the products, among the states that it calculated. In r²SCAN+rVV10 it's from the path's end to the products apart.", "eV": {"r²SCAN+rVV10": 1.48, "HSE06-D3(BJ)": 1.36, "rev-vdW-DF2": 1.22, "RPBE": 1.34, "ωB97M-V": 1.33}, "agreement": "The slab's 4 methods with dispersion span 0.26 eV, or 18% of r²SCAN+rVV10's value.", "zero_point_term_to_add_eV": {"r²SCAN+rVV10": -0.07}}, {"quantity": "adsorption energy", "definition": "The energy of the adsorbed complex less that of the reactants apart. It's negative where the gas binds, before it reacts. Only places near the reacting sites were searched.", "eV": {"r²SCAN+rVV10": -1.96, "HSE06-D3(BJ)": -1.77, "rev-vdW-DF2": -1.64, "RPBE": -0.9, "ωB97M-V": -1.9}, "agreement": "The slab's 4 methods with dispersion agree on the sign, and span 0.32 eV, or 16% of r²SCAN+rVV10's value. RPBE, without dispersion, has the same sign as r²SCAN+rVV10.", "zero_point_term_to_add_eV": {"r²SCAN+rVV10": 0.08}}, {"quantity": "reaction energy", "definition": "The energy of the products apart less that of the reactants apart. It's negative where the step releases energy. The surface after was relaxed from this path's end, and may not be in its lowest form.", "eV": {"r²SCAN+rVV10": -1.15, "HSE06-D3(BJ)": -1.06, "rev-vdW-DF2": -0.96, "RPBE": -0.44, "ωB97M-V": -1.15}, "agreement": "The slab's 4 methods with dispersion agree on the sign, and span 0.19 eV, or 17% of r²SCAN+rVV10's value. RPBE, without dispersion, has the same sign as r²SCAN+rVV10.", "zero_point_term_to_add_eV": {"r²SCAN+rVV10": -0.04}}, {"quantity": "reaction energy before anything leaves", "definition": "The energy of the path's end less that of the reactants apart.", "eV": {"r²SCAN+rVV10": -2.62, "HSE06-D3(BJ)": -2.3, "rev-vdW-DF2": -2.17, "RPBE": -1.15, "ωB97M-V": -2.47}, "agreement": "The slab's 4 methods with dispersion agree on the sign, and span 0.45 eV, or 17% of r²SCAN+rVV10's value. RPBE, without dispersion, has the same sign as r²SCAN+rVV10.", "zero_point_term_to_add_eV": {"r²SCAN+rVV10": 0.03}}, {"quantity": "desorption energy of what leaves", "definition": "The energy of the products apart less that of the path's end. It includes the surface's relaxation afterwards, and no barrier to it was searched for.", "eV": {"r²SCAN+rVV10": 1.48, "HSE06-D3(BJ)": 1.24, "rev-vdW-DF2": 1.22, "RPBE": 0.71, "ωB97M-V": 1.32}, "agreement": "The slab's 4 methods with dispersion agree on the sign, and span 0.26 eV, or 18% of r²SCAN+rVV10's value. RPBE, without dispersion, has the same sign as r²SCAN+rVV10.", "zero_point_term_to_add_eV": {"r²SCAN+rVV10": -0.07}}], "rate_constants": {"about": "log₁₀ of rates in s⁻¹ over one saddle at one site, by harmonic transition-state theory. Each takes its method's energies, and r²SCAN+rVV10's quantum vibrations of the atoms that the zero-point terms cover, with those under 50 cm⁻¹ raised to that. The spread is that of the methods with dispersion. It isn't the whole error, since tunnelling, other paths, anharmonic motion and the other atoms' entropy are left out. None is given where a barrier is too low for the theory, or from a molecule that the method binds by under 3kT. They haven't been checked against measurements, and aren't rates of growth or etching.", "tables": [{"of": "From the adsorbed complex over the saddle. The molecule can desorb instead, so this doesn't rank gases by how readily they react. Another stretch of the step rises by more than this barrier, so the whole step can be slower.", "rates": [{"celsius": 150, "log10_per_second": {"r²SCAN+rVV10": -2.2, "HSE06-D3(BJ)": -3.1, "rev-vdW-DF2": -1.5, "RPBE": -2.9, "ωB97M-V": -2.8}, "spread_in_decades": 1.6}, {"celsius": 250, "log10_per_second": {"r²SCAN+rVV10": 0.6, "HSE06-D3(BJ)": -0.1, "rev-vdW-DF2": 1.2, "RPBE": 0.0, "ωB97M-V": 0.1}, "spread_in_decades": 1.3}, {"celsius": 350, "log10_per_second": {"r²SCAN+rVV10": 2.4, "HSE06-D3(BJ)": 1.9, "rev-vdW-DF2": 2.9, "RPBE": 2.0, "ωB97M-V": 2.1}, "spread_in_decades": 1.0}]}, {"of": "Backwards from the path's end over the saddle. The molecule can desorb instead, so this doesn't rank gases by how readily they react.", "rates": [{"celsius": 150, "log10_per_second": {"r²SCAN+rVV10": -9.6, "HSE06-D3(BJ)": -8.8, "rev-vdW-DF2": -7.3, "RPBE": -5.4, "ωB97M-V": -9.1}, "spread_in_decades": 2.3}, {"celsius": 250, "log10_per_second": {"r²SCAN+rVV10": -5.1, "HSE06-D3(BJ)": -4.5, "rev-vdW-DF2": -3.3, "RPBE": -1.8, "ωB97M-V": -4.7}, "spread_in_decades": 1.8}, {"celsius": 350, "log10_per_second": {"r²SCAN+rVV10": -2.1, "HSE06-D3(BJ)": -1.6, "rev-vdW-DF2": -0.6, "RPBE": 0.7, "ωB97M-V": -1.7}, "spread_in_decades": 1.5}]}]}, "notes": ["Where two minima follow each other on the path, the saddle between them wasn't located. They can differ in conformation or in bonding."], "states": {"about": "All of these are r²SCAN+rVV10's, unless a key names another method. An atom's number is its place in the cell, and a bonded neighbour is any atom within about 1.3 times the sum of the covalent radii, which at a saddle can be a mere contact. Energies count from the surface before the step, with any arriving gas far away. An imaginary wavenumber is from DFT's curvature along a direction that the optimiser's model gave, so its size is a lower limit. Stiff vibrations are the harmonic ones above 1300 cm⁻¹, of the atoms around the reacting bonds alone. A slab's gap and edges are those of the whole thin slab at its k-points, surface states and underside included, so they aren't the material's own. Where a molecule has no bound empty level, its LUMO is a state of its box. The dipole is the whole cell's, and is positive where its positive end is on top.", "in_order": [{"state": "the surface before the step", "is": "a minimum", "lengths_Å": {"F183–Ga45": 1.74}, "bonded_neighbours_Å": {"Ga44": "F173 1.83, F96 1.84, F172 1.84, F171 1.85, F175 1.85", "Ga45": "F183 1.74, F174 1.92, F170 1.94, F99 1.94, F175 1.96, F169 1.96", "F183": "Ga45 1.74"}, "bader_charges_e": {"Ga44": 2.23, "Ga45": 2.22, "F183": -0.72}, "gap_eV": {"r²SCAN+rVV10": 4.49, "HSE06-D3(BJ)": 6.03}, "band_edges_from_the_vacuum_eV": {"r²SCAN+rVV10": {"highest_filled": -10.25, "lowest_empty": -5.76}, "HSE06-D3(BJ)": {"highest_filled": -11.43, "lowest_empty": -5.4}}, "dipole_e_Å": 0.0}, {"state": "the arriving gas", "is": "a molecule of CH₂O₂", "lengths_Å": {"H193–O194": 0.97}, "stiff_vibrations_per_cm": [1302, 1403, 1809, 3031, 3710], "bonded_neighbours_Å": {"H193": "O194 0.97", "O194": "H193 0.97, C195 1.34", "O196": "C195 1.20"}, "bader_charges_e": {"H193": 0.59, "O194": -1.15, "O196": -1.21}, "homo_lumo_gap_eV": {"r²SCAN+rVV10": 6.06, "HSE06-D3(BJ)": 7.47}}, {"state": "the adsorbed complex", "is": "a minimum off the path, the lowest that was found with the gas whole, which may lie at another site", "energy_eV": -1.96, "lengths_Å": {"H193–O194": 1.0, "O196–Ga44": 1.9, "H193–F182": 1.61}, "stiff_vibrations_per_cm": [1414, 1453, 1697, 3104, 3159], "bonded_neighbours_Å": {"Ga44": "F96 1.87, F172 1.88, F175 1.89, F173 1.90, F171 1.91, O196 1.90", "F182": "Ga46 1.79", "H193": "O194 1.00", "O194": "H193 1.00, C195 1.29", "O196": "C195 1.23, Ga44 1.90"}, "bader_charges_e": {"Ga44": 2.25, "F182": -0.74, "H193": 0.67, "O194": -1.19, "O196": -1.28, "sum over the atoms from the gas": 0.09}, "gap_eV": {"r²SCAN+rVV10": 4.41, "HSE06-D3(BJ)": 5.77}, "dipole_e_Å": 0.65}, {"state": "the path's start", "is": "a minimum", "energy_eV": -1.92, "lengths_Å": {"O196–Ga44": 1.91, "H193–F183": 1.51, "H193–O194": 1.01, "F183–Ga45": 1.79}}, {"state": "the saddle", "is": "a saddle", "energy_eV": -0.68, "lengths_Å": {"O196–Ga44": 1.9, "H193–F183": 1.01, "H193–O194": 1.38, "F183–Ga45": 2.12}, "angles_deg": {"O194–H193–F183": 143, "Ga45–F183–H193": 89}, "imaginary_wavenumber_per_cm": 167, "stiff_vibrations_per_cm": [1382, 1417, 1613, 2496, 3057], "bonded_neighbours_Å": {"Ga44": "F172 1.87, F171 1.89, F96 1.89, F173 1.91, F175 1.94, O196 1.90", "Ga45": "F175 1.86, F170 1.90, F99 1.91, F174 1.91, F169 1.97, F183 2.12", "F183": "H193 1.01, Ga45 2.12", "H193": "F183 1.01", "O194": "C195 1.26", "O196": "C195 1.25, Ga44 1.90"}, "bader_charges_e": {"Ga44": 2.22, "Ga45": 2.23, "F183": -0.74, "H193": 0.73, "O194": -1.28, "O196": -1.24}, "gap_eV": {"r²SCAN+rVV10": 4.16, "HSE06-D3(BJ)": 5.48}, "dipole_e_Å": 0.71}, {"state": "intermediate 1", "is": "a minimum", "energy_eV": -2.01, "lengths_Å": {"O196–Ga44": 1.98, "H193–F183": 0.97, "H193–O194": 1.61, "F183–Ga45": 3.35}, "stiff_vibrations_per_cm": [1316, 1422, 1620, 3070, 3087], "bonded_neighbours_Å": {"Ga44": "F171 1.86, F172 1.87, F96 1.88, F173 1.90, F175 1.92, O196 1.98", "Ga45": "F175 1.87, F99 1.89, F169 1.90, F174 1.91, F170 1.92, O194 1.95", "F183": "H193 0.97, Ga16 2.05", "H193": "F183 0.97", "O194": "C195 1.29, Ga45 1.95", "O196": "C195 1.24, Ga44 1.98"}, "bader_charges_e": {"Ga44": 2.23, "Ga45": 2.21, "F183": -0.74, "H193": 0.75, "O194": -1.26, "O196": -1.22}, "gap_eV": {"r²SCAN+rVV10": 4.49, "HSE06-D3(BJ)": 6.03}, "dipole_e_Å": 0.79, "other_bonds_since_the_reactants": "Ga16–F183 and Ga45–O194 formed"}, {"state": "the path's end", "is": "a minimum", "energy_eV": -2.62, "lengths_Å": {"O196–Ga44": 1.92, "H193–F183": 1.06, "H193–O194": 4.13, "F183–Ga45": 3.64}, "stiff_vibrations_per_cm": [1381, 1422, 1604, 1876, 3077], "bonded_neighbours_Å": {"Ga44": "F171 1.88, F172 1.88, F96 1.89, F173 1.91, F175 1.92, O196 1.92", "Ga45": "F175 1.88, F99 1.89, F174 1.92, F169 1.94, F170 1.94, O194 1.89", "F183": "H193 1.06, Ga16 1.95", "H193": "F183 1.06, F178 1.26", "O194": "C195 1.27, Ga45 1.89", "O196": "C195 1.25, Ga44 1.92"}, "bader_charges_e": {"Ga44": 2.22, "Ga45": 2.21, "F183": -0.74, "H193": 0.74, "O194": -1.24, "O196": -1.24}, "gap_eV": {"r²SCAN+rVV10": 4.45, "HSE06-D3(BJ)": 5.8}, "dipole_e_Å": 0.8, "other_bonds_since_the_reactants": "Ga16–F183, Ga45–O194 and F178–H193 formed"}, {"state": "the surface after the step", "is": "a minimum", "lengths_Å": {"O196–Ga44": 1.92}, "stiff_vibrations_per_cm": [1380, 1421, 1605, 3079], "bonded_neighbours_Å": {"Ga44": "F172 1.88, F171 1.88, F96 1.89, F173 1.91, F175 1.93, O196 1.92", "Ga45": "F175 1.88, F99 1.91, F174 1.92, F170 1.92, F169 1.93, O194 1.89", "O194": "C195 1.27, Ga45 1.89", "O196": "C195 1.25, Ga44 1.92"}, "bader_charges_e": {"Ga44": 2.22, "Ga45": 2.22, "O194": -1.25, "O196": -1.24}, "gap_eV": {"r²SCAN+rVV10": 4.43, "HSE06-D3(BJ)": 5.81}, "band_edges_from_the_vacuum_eV": {"r²SCAN+rVV10": {"highest_filled": -9.67, "lowest_empty": -5.23}, "HSE06-D3(BJ)": {"highest_filled": -10.66, "lowest_empty": -4.86}}, "dipole_e_Å": 0.59, "other_bonds_since_the_reactants": "Ga45–O194 formed"}, {"state": "the leaving gas", "is": "a molecule of HF", "lengths_Å": {"H193–F183": 0.92}, "stiff_vibrations_per_cm": [4091], "bonded_neighbours_Å": {"F183": "H193 0.92", "H193": "F183 0.92"}, "bader_charges_e": {"F183": -0.72, "H193": 0.72}, "homo_lumo_gap_eV": {"r²SCAN+rVV10": 9.74, "HSE06-D3(BJ)": 10.74}}]}, "structures": {"about": "Positions in Å of the reacting groups and the atoms that hold them, with the vacuum along +z. The minima and saddles are r²SCAN+rVV10's. The slab is periodic in its plane, so two bonded atoms may be printed a cell apart.", "the path's start": "Ga16 -2.65 4.24 14.68; Ga44 1.24 7.73 14.92; Ga45 0.98 4.19 15.03; F96 -0.53 7.30 15.35; F99 -0.83 4.55 14.51; F169 1.26 3.61 13.21; F170 0.52 2.36 15.43; F171 3.02 8.11 14.42; F172 0.91 9.54 15.32; F173 0.70 8.08 13.12; F174 2.84 3.78 15.39; F175 1.54 5.91 14.47; F178 -3.15 1.26 16.70; F183 0.66 4.65 16.73; H193 1.62 5.35 17.65; O194 2.22 5.91 18.24; C195 2.32 7.10 17.78; O196 1.76 7.51 16.75; H197 2.92 7.78 18.38", "the saddle": "Ga16 -2.63 4.24 14.67; Ga44 1.25 7.75 14.92; Ga45 0.93 4.21 15.04; F96 -0.53 7.29 15.36; F99 -0.81 4.59 14.35; F169 1.26 3.61 13.20; F170 0.57 2.38 15.40; F171 3.02 8.11 14.38; F172 0.91 9.55 15.33; F173 0.69 8.07 13.12; F174 2.77 3.76 15.35; F175 1.48 5.89 14.45; F178 -3.14 1.26 16.71; F183 -0.35 4.20 16.74; H193 0.35 4.72 17.24; O194 1.58 5.33 17.11; C195 1.87 6.51 17.45; O196 1.82 7.53 16.72; H197 2.23 6.68 18.47", "the path's end": "Ga16 -2.59 4.19 14.85; Ga44 1.25 7.68 14.88; Ga45 1.02 4.25 14.97; F96 -0.55 7.27 15.28; F99 -0.78 4.54 14.49; F169 1.28 3.57 13.18; F170 0.56 2.42 15.45; F171 3.02 8.11 14.42; F172 0.98 9.47 15.39; F173 0.69 8.11 13.10; F174 2.85 3.77 15.34; F175 1.57 5.89 14.24; F178 -2.97 1.39 16.68; F183 -2.13 3.55 16.64; H193 -2.51 2.56 16.75; O194 0.88 4.93 16.73; C195 1.30 6.01 17.24; O196 1.64 7.07 16.66; H197 1.36 6.02 18.33"}, "notes_on_the_results": {"doubts": ["The potential also found a route to the products apart with no saddle, whose top it puts at -1.1 eV, so the gas may be able to leave without crossing this one."]}, "run_times": ["search for a molecule's low forms with the learned potential OrbMol-v2, 2 runs (2 to 5 atoms): 11 to 16 s each on 8 vCPUs (AMD EPYC).", "search for the step's paths with the learned potential PET-MAD and D3(BJ) (197 atoms): 4,354 s on 16 vCPUs (AMD EPYC).", "r²SCAN+rVV10 relaxation, with the learned potential PET-MAD choosing the steps, 8 runs (192 to 197 atoms): 59 to 424 s each on 16 vCPUs (AMD EPYC, AMD EPYC 9755, Intel Xeon).", "r²SCAN+rVV10 single point, with a search for lower electronic states, 12 runs (192 to 197 atoms): 106 to 434 s each on 16 vCPUs (AMD EPYC, AMD EPYC 9755, Intel Xeon, Intel Xeon 6975P-C).", "r²SCAN+rVV10 relaxation of a molecule in the DFT code, with the learned potential PET-MAD choosing the steps, 3 runs (2 to 5 atoms): 15 to 20 s each on 8 vCPUs (AMD EPYC, AMD EPYC 9755).", "r²SCAN+rVV10 single point of a molecule in the DFT code, with a search for lower electronic states, 5 runs (2 to 5 atoms): 14 to 40 s each on 8 vCPUs (AMD EPYC, AMD EPYC 9755).", "r²SCAN+rVV10 search for saddles and their ends in the DFT code, with the learned potential PET-MAD choosing the steps (197 atoms): 16,149 s on 16 vCPUs (Intel Xeon).", "rev-vdW-DF2 single point of a molecule in the DFT code, with a search for lower electronic states, 4 runs (2 to 5 atoms): 18 to 31 s each on 8 vCPUs (AMD EPYC, AMD EPYC 9755).", "RPBE single point of a molecule in the DFT code, with a search for lower electronic states, 4 runs (2 to 5 atoms): 9 to 21 s each on 8 vCPUs (AMD EPYC, AMD EPYC 9755).", "HSE06-D3(BJ) single point of a molecule in the DFT code, with a search for lower electronic states, 4 runs (2 to 5 atoms): 16 to 81 s each on 8 vCPUs (AMD EPYC, AMD EPYC 9755, Intel Xeon).", "ωB97M-V single point of a molecule in the DFT code, with a search for lower electronic states, 4 runs (2 to 5 atoms): 66 to 93 s each on 8 vCPUs (AMD EPYC, AMD EPYC 9755).", "rev-vdW-DF2 single point, with a search for lower electronic states, 3 runs (192 to 195 atoms): 71 to 167 s each on 16 vCPUs (AMD EPYC, Intel Xeon).", "RPBE single point, with a search for lower electronic states, 3 runs (192 to 195 atoms): 50 to 120 s each on 16 vCPUs (AMD EPYC, Intel Xeon).", "HSE06-D3(BJ) single point, with a search for lower electronic states, 2 runs (192 to 195 atoms): 544 to 1,442 s each on 16 vCPUs (AMD EPYC, Intel Xeon).", "ωB97M-V single point, with a search for lower electronic states (192 atoms): 1,931 s on 16 vCPUs (AMD EPYC).", "rev-vdW-DF2 single points on 5 structures in the DFT code, with a search for lower electronic states (197 atoms): 619 s on 16 vCPUs (AMD EPYC).", "RPBE single points on 5 structures in the DFT code, with a search for lower electronic states (197 atoms): 606 s on 16 vCPUs (Intel Xeon).", "HSE06-D3(BJ) single points on 5 structures in the DFT code, with a search for lower electronic states (197 atoms): 114 s on one H100.", "ωB97M-V single points on 5 structures in the DFT code, with a search for lower electronic states (197 atoms): 336 s on one H100.", "r²SCAN+rVV10 force constants by finite differences in the DFT code, 6 runs (192 to 197 atoms): 1,552 to 3,735 s each on 16 vCPUs (AMD EPYC, AMD EPYC 9755, Intel Xeon, Intel Xeon 6975P-C).", "r²SCAN+rVV10 force constants by finite differences in the DFT code, 2 runs (2 to 5 atoms): 50 to 152 s each on 8 vCPUs (AMD EPYC, AMD EPYC 9755).", "search for bound states with the learned potential PET-MAD and D3(BJ) (197 atoms): 481 s on 16 vCPUs (AMD EPYC).", "HSE06-D3(BJ) single point, with a search for lower electronic states (192 atoms): 21 s on one H200.", "ωB97M-V single point, with a search for lower electronic states (192 atoms): 58 s on one H200.", "search for low forms with the learned potential PET-MAD and D3(BJ) (195 atoms): 3,015 s on 16 vCPUs (AMD EPYC).", "a run of the DFT code that needed more memory (195 atoms): 843 s on 16 vCPUs (Intel Xeon).", "ωB97M-V single point, with a search for lower electronic states (195 atoms): 1,728 s on 32 vCPUs (AMD EPYC).", "r²SCAN+rVV10 relaxation of a molecule in the DFT code, with the learned potential OrbMol-v2 choosing the steps, 2 runs (2 to 5 atoms): 12 to 16 s each on 16 vCPUs (AMD EPYC)."]}